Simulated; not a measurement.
{"formula": "AuGe5Te4", "space_group": "Cm", "property": "electric field gradients and quadrupole couplings", "method": {"name": "r²SCAN+rVV10", "program": "dft", "known_error": "These runs use's own PAW data, which differ from the ground state's."}, "notes": ["The gradients are for atoms at rest. Vzz is the tensor's principal value of largest size. A coupling is the size of eQVzz/h, for the isotope's tabulated quadrupole moment Q (Stone, IAEA, INDC(NDS)-0833, 2021). A site's number counts its element's sites in the structure's order.", "Spin–orbit coupling is left out, which can move the gradients at and beside Au and Te. In our tests it moved some heavy elements' by next to nothing, and Bi's in Bi₂Se₃ by over half."], "caution": "Some of these results are doubtful; see the notes after them.", "values": {"sites": {"Au": {"Vzz_1e21_V_per_m2": -12.7, "asymmetry": 0.07, "Vzz_axis": "at 14° to its shortest bond (to Ge)", "isotope": "197Au", "quadrupole_coupling_size_MHz": 168, "highest_NQR_line_MHz": 84.1}, "Ge1": {"Vzz_1e21_V_per_m2": -5.37, "asymmetry": 0.26, "isotope": "73Ge", "quadrupole_coupling_size_MHz": 25.5, "highest_NQR_line_MHz": 4.22}, "Ge2": {"Vzz_1e21_V_per_m2": -0.94, "asymmetry": 0.15, "isotope": "73Ge", "quadrupole_coupling_size_MHz": 4.46, "highest_NQR_line_MHz": 0.741}, "Ge3": {"Vzz_1e21_V_per_m2": 2.98, "asymmetry": 0.24, "isotope": "73Ge", "quadrupole_coupling_size_MHz": 14.1, "highest_NQR_line_MHz": 2.34}, "Ge4": {"Vzz_1e21_V_per_m2": -0.81, "asymmetry": 0.04, "isotope": "73Ge", "quadrupole_coupling_size_MHz": 3.84, "highest_NQR_line_MHz": 0.64}, "Ge5": {"Vzz_1e21_V_per_m2": -5.02, "asymmetry": 0.03, "isotope": "73Ge", "quadrupole_coupling_size_MHz": 23.8, "highest_NQR_line_MHz": 3.96}, "Te1": {"Vzz_1e21_V_per_m2": null}, "Te2": {"Vzz_1e21_V_per_m2": 3.67, "asymmetry": 0.67}, "Te3": {"Vzz_1e21_V_per_m2": -2.89, "asymmetry": 0.06}, "Te4": {"Vzz_1e21_V_per_m2": 2.11, "asymmetry": 0.11}}}, "structure": {"cell": {"a": 29.245, "b": 4.076, "c": 4.208, "beta": 95.8}, "sites": [["Au", "2a", 0, 0, 0], ["Ge", "2a", 0.0885, 0, 0.1089], ["Ge", "2a", 0.2992, 0, 0.3194], ["Ge", "2a", 0.4997, 0, 0.5576], ["Ge", "2a", 0.702, 0, 0.7349], ["Ge", "2a", 0.9093, 0, 0.8869], ["Te", "2a", 0.2014, 0, 0.2807], ["Te", "2a", 0.4028, 0, 0.4411], ["Te", "2a", 0.6045, 0, 0.6854], ["Te", "2a", 0.8054, 0, 0.8711]], "relaxed_in": "r²SCAN+rVV10", "starting_structure": "a calculated one from the Alexandria database"}, "ground_state": {"method": "r²SCAN+rVV10", "program": "dft", "energy_above_hull_meV_per_atom": 116, "magnetic_order": "none"}, "notes_on_the_results": {"notes": ["In 10²¹ V/m², Vzz comes out as −0.3 (asymmetry 0.49) at Te1. That isn't given as a value, since it changes much with the k-points.", "At Au, a coarser mesh of k-points changes the gradient by 8%.", "By Löwdin's projections in the DFT code, Au's d orbitals hold 9.60 electrons, and dxy + dx²−y² − (dxz + dyz)/2 − dz² is +0.05, with z along the axis of Vzz. These counts move charge from anions to cations, so they compare only between sites with like neighbours, and to about 0.03 electron. A positive imbalance makes Vzz more positive, but uneven p orbitals, which aren't counted, often outweigh it.", "The gradient at Au is less sure than the known error says. Those of linear gold(I) were 11 to 38% too small, and those of square-planar gold(III) up to 1.9 mm/s off, most of all where the measured one is near zero.", "At Ge1, Ge2, Ge3, Ge4, Ge5, Te2, Te3 and Te4, a coarser mesh of k-points may change the gradient by up to a quarter, or by 0.04 × 10²¹ V/m² where it is small.", "The remaining notes are on the crystal's structure and ground state.", "The crystal's relaxation began in space group P1 with 10 atoms in the primitive cell, and ended within 0.03 Å of the higher symmetry of space group Cm."]}, "run_times": {"this_property": ["r²SCAN+rVV10 single point with electric field gradients (10 atoms, 1,700 k-points): 5.0 min on 16 vCPUs (Intel Xeon).", "r²SCAN+rVV10 single point with electric field gradients on a coarser k-mesh as a check (10 atoms, 832 k-points): 82 s on 16 vCPUs (Intel Xeon).", "r²SCAN+rVV10 single point (10 atoms, 360 k-points): 41 s on 16 vCPUs (AMD EPYC).", "Together these used 1.9 vCPU-hours."]}}